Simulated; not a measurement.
{"formula": "SrBi2F11", "space_group": "Ibam", "property": "plasma frequency and Fermi velocity", "method": {"name": "r²SCAN", "program": "The DFT code and BoltzTraP2 26.3.1", "known_error": "In our tests on 28 metals, its plasma frequencies missed the measured ones by 13% in the median and were mostly too high, most of all in the magnets Fe and FeSn, at 1.7 and 2.6 times the measured."}, "notes": ["BoltzTraP2 interpolated the bands from 1337 irreducible k-points. The sums over the Fermi surface are at 300 K, without spin–orbit coupling. The plasma frequency is Drude's, unscreened. All electrons are taken to have one mean free path λ, which isn't calculated. Correlations that make electrons heavier are left out."], "caution": "Some of these results are doubtful; see the notes after them.", "values": {"plasma_frequency_eV": 1.42, "rms_fermi_velocity_1e5_m_per_s": 2.32, "resistivity_times_mean_free_path_1e-16_ohm_m2": 63.2, "lowest_plasma_frequency_eV": 0.27, "highest_plasma_frequency_eV": 1.82, "resistivity_times_mean_free_path_along_best_axis_1e-16_ohm_m2": 40.0, "resistivity_times_mean_free_path_along_worst_axis_1e-16_ohm_m2": null}, "structure": {"cell": {"a": 8.121, "b": 10.342, "c": 11.325}, "sites": [["Sr", "4a", 0, 0, 0.25], ["Bi", "8j", 0.1398, 0.3194, 0], ["F", "4d", 0.5, 0, 0], ["F", "8j", 0.1301, 0.7178, 0], ["F", "16k", 0.1028, 0.1887, 0.1349], ["F", "16k", 0.2387, 0.0737, 0.3729]], "relaxed_in": "r²SCAN", "starting_structure": "a calculated one from the Alexandria database"}, "ground_state": {"method": "r²SCAN", "program": "dft", "energy_above_hull_meV_per_atom": 55, "magnetic_order": "none"}, "notes_on_the_results": {"notes": ["The plasma frequency is 1.82 eV along b, 1.63 along a and 0.27 along c, with a root mean square of 1.42. On their own k-mesh, these sums have 0.24 states per eV and atom at the Fermi level.", "The resistivity times λ is 40.0 × 10⁻¹⁶ Ω m² along b, 46.1 along a and 1300 along c, with a harmonic mean of 63.2. A product of over 999 isn't given as a value, since it is only rough, and the k-mesh's noise can make it far too low.", "The remaining notes are on the crystal's structure and ground state.", "The ground state's Fermi level lies about 0.7 eV above a gap of about 1.5 eV, with 2 electrons between them for every 28 atoms.", "By the formula's charges, its Bi has a partly filled s shell, so in the real crystal those ions may split into two valences and open a gap. In our tests BaBiO₃, SrBiO₃ and BiO₂ were metals with one Bi site, but had gaps in lower forms with two."]}, "run_times": {"this_property": ["r²SCAN single point with band energies, 10 runs (28 atoms, 96 k-points): from 17 s (bands at 33 k-points) to 68 s (bands at 320 k-points) on 16 vCPUs, summing to 7.8 min.", "BoltzTraP2, band interpolation and Boltzmann transport, 5 runs (28 atoms): from 2 s (2 bands, 33 irreducible k-points) to 9 s (3 bands, 1,337 irreducible k-points) on 4 vCPUs (AMD EPYC), summing to 18 s.", "Together these used 2.1 vCPU-hours."]}}